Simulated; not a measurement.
{"formula": "Sr2InGa3Al4", "space_group": "P-4m2", "property": "orbital make-up of the electronic states", "method": {"name": "r²SCAN, with Löwdin's projections of the states", "program": "our DFT code", "known_error": "In our tests on 61 crystals, our DFT code and VASP agreed within 0.05 eV on a centre and 1 point on a share nine times in ten, but another choice of orbitals often changes a share by 10 to 60% of itself, and typically moves a centre by 0.1 eV, or by 0.3 for an early metal's d and 0.7 for a metal's p."}, "notes": ["Our DFT code projects the states on free atoms' orbitals, made orthogonal by Löwdin's method, and our own script averages over energy, so counts and shares are approximate.", "A shell's centre is the mean energy of the middle 80% of its filled states, over all its element's atoms, and its marks are the means around their 10% and 90% points. Its count includes its share of the bonds, so a formally empty shell has one too.", "Energies are from the Fermi level, and states are counted down to −17 eV. A shell may have gaps between its marks, so its centre is a mean and needn't be a level. Weight in a distant band can pull a mark far out, and the centre too.", "Densities of states are of both spins, and are converged to about 5%, except beside narrow peaks and in dips. Those at the Fermi level are averaged over about 0.1 eV, so beside a steep edge they take in its tail.", "The rest of the states lies in shells that aren't named, such as most elements' outer s, or in no orbital, as between the atoms. Most metals' empty p shells aren't projected on, so their neighbours' counts and shares take in part of that weight.", "The empty d shell of Sr is projected on for the shares, and not for the counts.", "The d shell of Sr is wide enough to take in part of the neighbours' states, so its weight at the Fermi level can be too high.", "These states are calculated without spin–orbit coupling, which would split In 5p."], "values": {"filled_shells": {"In 5s": {"electrons_per_atom": 1.1, "centre_eV": -6.13, "lower_mark_eV": -9.4, "upper_mark_eV": -1.7}, "In 5p": {"electrons_per_atom": 2.3, "centre_eV": -3.45, "lower_mark_eV": -7.9, "upper_mark_eV": -0.8}, "Ga 4s": {"electrons_per_atom": 1.1, "centre_eV": -6.8, "lower_mark_eV": -9.4, "upper_mark_eV": -2.5}, "Ga 4p": {"electrons_per_atom": 2.5, "centre_eV": -3.06, "lower_mark_eV": -6.7, "upper_mark_eV": -0.8}, "Al 3p": {"electrons_per_atom": 2.2, "centre_eV": -3.49, "lower_mark_eV": -8.1, "upper_mark_eV": -0.9}}, "states_at_the_fermi_level_per_eV_per_atom": 0.23, "mean_states_per_eV_per_atom_in_ranges_from_the_fermi_level": {"−1.5 to 0 eV": 0.31, "−0.3 to 0 eV": 0.24, "0 to 0.3 eV": 0.19, "0 to 1.5 eV": 0.36}, "shares_at_the_fermi_level_percent": {"Al 3p": 28, "Ga 4p": 27, "Sr 4d": 15, "In 5p": 7, "Ga 4s": 6, "In 5s": 2, "the rest": 14}, "states_at_the_fermi_level_per_eV_per_atom_of_its_element": {"Sr 4d": 0.18, "In 5s": 0.053, "In 5p": 0.16, "Ga 4s": 0.048, "Ga 4p": 0.2, "Al 3p": 0.16}}, "structure": {"cell": {"a": 4.492, "c": 11.004}, "sites": [["Sr", "2g", 0, 0.5, 0.2535], ["In", "1a", 0, 0, 0], ["Ga", "1b", 0.5, 0.5, 0], ["Ga", "2g", 0, 0.5, 0.63], ["Al", "1c", 0.5, 0.5, 0.5], ["Al", "1d", 0, 0, 0.5], ["Al", "2g", 0, 0.5, 0.8606]], "relaxed_in": "r²SCAN", "starting_structure": "a calculated one from the Alexandria database"}, "ground_state": {"method": "r²SCAN", "program": "our DFT code", "energy_above_hull_meV_per_atom": 45, "magnetic_order": "none"}, "notes_on_the_results": {"notes": ["Within 1.5 eV of the Fermi level the density of states, per eV and atom and averaged over about 0.1 eV, is highest (0.52) at +0.90 eV. Within 1.5 eV of the Fermi level it is lowest (0.18) at +0.10 eV."]}, "run_times": {"this_property": ["Our DFT code, r²SCAN single point with density of states, 2 runs (10 atoms, 256 k-points, 1,350-point k-mesh for the density of states): 26 s each on 16 vCPUs (AMD EPYC).", "Of these, the runs added for the analysis of the shells (methods run: r²SCAN) used 6.9 vCPU-minutes.", "Of these, the runs added for the analysis of the Fermi level (methods run: r²SCAN) used 6.9 vCPU-minutes.", "A calculation may also rest on runs that weren't added for it."]}}